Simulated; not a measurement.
{"formula": "PtAuSe4", "space_group": "C2/m", "property": "Mössbauer parameters", "of": {"nucleus": "197Au"}, "method": {"name": "r²SCAN+rVV10", "program": "dft", "known_error": "Those of linear gold(I) were 11 to 38% too small, and those of square-planar gold(III) up to 1.9 mm/s off, most of all where the measured one is near zero."}, "notes": ["Spin–orbit coupling is left out, which can move the gradients at and beside Pt and Au. In our tests it moved some heavy elements' by next to nothing, and Bi's in Bi₂Se₃ by over half."], "structure": {"cell": {"a": 11.764, "b": 3.79, "c": 6.665, "beta": 123.72}, "sites": [["Pt", "2a", 0, 0, 0], ["Au", "2d", 0, 0.5, 0.5], ["Se", "4i", 0.1488, 0, 0.837], ["Se", "4i", 0.3737, 0, 0.7094]], "relaxed_in": "r²SCAN+rVV10", "starting_structure": "a calculated one from the Alexandria database"}, "values": {"sites": {"Au": {"isomer_shift_mm_per_s": null, "quadrupole_splitting_mm_per_s": -1.25, "Vzz_1e21_V_per_m2": -11.7, "asymmetry": 0.13, "Vzz_axis": "at 16° to its shortest bond (to Se)"}}}, "ground_state": {"method": "r²SCAN+rVV10", "program": "dft", "energy_above_hull_meV_per_atom": 47, "magnetic_order": "none"}, "notes_on_the_results": {"notes": ["The parameters are for atoms at rest. Velocities are for the γ ray of 77.3 keV. The splitting has the sign of eQVzz, for the ground level's tabulated quadrupole moment Q of +547 mb (Stone, IAEA, INDC(NDS)-0833, 2021).", "At Au the isomer shift comes out as +1.27 mm/s.", "By Löwdin's projections in the DFT code, Au's d orbitals hold 9.48 electrons, and dxy + dx²−y² − (dxz + dyz)/2 − dz² is +0.10, with z along the axis of Vzz. These counts move charge from anions to cations, so they compare only between sites with like neighbours, and to about 0.03 electron. A positive imbalance makes Vzz more positive, but uneven p orbitals, which aren't counted, often outweigh it.", "The isomer shift is against a source in Pt, from the density at the nucleus by a straight line that is fitted to the measured shifts of 12 sites. It misses those by nearly a fifth of their range, so the shift isn't given as a value."]}, "run_times": {"this_property": ["r²SCAN+rVV10 single point with electric field gradients (6 atoms, 3,600 k-points): 99 s on 16 vCPUs (Intel Xeon).", "r²SCAN+rVV10 single point with electric field gradients on a coarser k-mesh as a check (6 atoms, 1,701 k-points): 78 s on 4 vCPUs (Intel Xeon).", "r²SCAN+rVV10 single point (6 atoms, 735 k-points): 10 s on 16 vCPUs (AMD EPYC).", "Together these used 34 vCPU-minutes."]}}